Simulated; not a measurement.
{"formula": "CsAgCo2Cl6", "space_group": "C2/c", "property": "altermagnetism and spin splitting", "method": {"name": "r²SCAN+U+rVV10 (U = 2.3 eV on Co)", "program": "dft", "known_error": "Its classing of a given order agreed with a second analysis for all 137 antiferromagnets in our tests, so it is as sure as the calculated order and structure."}, "notes": ["These values belong to the calculated collinear order, which may well not be the real one, and another order would have others.", "The remaining notes are on the crystal's structure and ground state.", "In our tests on five chlorides and bromides, the gap in r²SCAN with a U was up to 1.5 eV too narrow.", "r²SCAN+U+rVV10 can choose the wrong magnetic order, or give one to a crystal that really has none."], "caution": "Some of these results are doubtful; see the notes after them.", "structure": {"cell": {"a": 13.207, "b": 12.16, "c": 7.046, "beta": 106.33}, "sites": [["Cs", "4e", 0, 0.2029, 0.25], ["Ag", "4e", 0, 0.6097, 0.25], ["Co", "8f", 0.215, 0.0893, 0.7858], ["Cl", "8f", 0.1102, 0.4343, 0.1292], ["Cl", "8f", 0.1354, 0.0233, 0.0168], ["Cl", "8f", 0.1649, 0.2649, 0.7141]], "relaxed_in": "r²SCAN+U+rVV10 (U = 2.3 eV on Co)", "starting_structure": "a calculated one from the Alexandria database"}, "values": {"is_altermagnet": false, "largest_spin_moment_within_a_sphere_μB": 2.57, "best_other_order_less_best_altermagnet_meV_per_magnetic_atom": -0.3}, "ground_state": {"method": "r²SCAN+U+rVV10", "program": "dft", "energy_above_hull_meV_per_atom": 60, "magnetic_order": "antiferromagnetic"}, "notes_on_the_results": {"notes": ["In the calculated order, spins are opposed in all of the Co–Co pairs at 4.14 Å and in all at 4.87 Å. The real crystal's pattern can be another.", "It isn't an altermagnet, since an inversion takes one spin's atoms to the other's, which makes the two spins' bands the same at every k-point. Of the orders that were searched, the best altermagnet lies within 0.5 meV per Co of it, which is too close to rank. That compares the best order of each sort on the structure and k-points of the search's rougher runs, and so leaves out what each gains by relaxing."]}}